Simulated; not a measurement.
{"material": "amorphous SiO₂/largely crystalline HfO₂ with an oxide layer of 50% Al and 50% Dy", "family": "dipole layers between amorphous silica and largely crystalline hafnia", "design": {"dopant": "Al", "codopant": "Dy", "share": 50}, "added_cations_1e14_per_cm2": {"Al": 3.63, "Dy": 3.63}, "method": "Learned potentials made this structure. NEP89 quenched the two films, and PET-MAD relaxed them, and then, with every mass set to 25 u, melted the middle of the stack at 5000 K, held it at 3200 K for 4.5 ps, cooled it to 1400 K in 9 ps and then to 100 K, and relaxed it. r²SCAN in our DFT code at 500 eV (PAW, Γ point, dipole correction) then relaxed it for up to 12 steps, towards 0.12 eV/Å. Atoms tagged 0 stayed where the potentials put them, and those tagged 2 moved as one body. The undoped stacks' and crystalline oxides' values were calculated beforehand in our DFT code, with the same PAW files. A threshold shift is the vacuum step of a blank, which is the same stack with a layer of HfO₂, less this stack's. The learned potential is poor for open 4f shells, so it melted Y in place of Dy, and only the DFT relaxation tells the two apart. There Dy is trivalent, with its 4f electrons held in the core, so their levels are left out of the gap.", "check_against_measurements": "This method missed its check: for six elements, differences between mean shifts were 0.32 V off, where 0.25 was allowed and predicting no change gives 0.44. That supports a large change's direction, and not its size. The other quantities are unchecked. Measured with Al alone, in other stacks: +40 mV for each 10¹⁴/cm² (Suarez-Segovia et al., IEEE Electron Device Letters), and +0.12 V for 0.56 nm of its oxide (Zheng et al., IEEE Transactions on Electron Devices, 2022). Measured with Dy alone, in other stacks: about −0.25 V from a 1 nm cap, of which an unknown share reached the interface (Van Elshocht et al., Journal of Vacuum Science and Technology B 27, 209, 2009).", "limits": "There is no silicon channel, gate metal or fixed charge, and the layer was put at the interface by hand. The potentials have no explicit long-range electrostatics. PET-MAD's energies favour large dipoles more than r²SCAN's do, so it probably exaggerates differences between layers. The slab's free faces can set its gap. The melt's height is fixed by an assumed volume for each oxide, which the added thickness mostly repeats.", "note": "This is one small glass. Its step scatters from glass to glass by 0.6 to 1.2 V, depending on the layer, so only the mean of many is a prediction. A state's shares are as our DFT code divides it among the atoms, and another division would give other shares.", "caution": "Some of these results are doubtful; see the notes after them.", "zero_of_the_shifts": "The blank only adds HfO₂ to HfO₂, which should shift nothing, yet its vacuum step lies 0.26 ± 0.05 V from that of the stack with no layer, for an unknown cause. So the zero of these shifts is unsure by about that much, and those from the blank were mostly more negative than the measured ones. This layer's mean shift is negative from the blank and positive from the stack with no layer, so the calculation doesn't show which way it moves a threshold.", "threshold_shift_of_all_cells_V": {"mean": -0.203, "standard_error": 0.077, "cells": 127, "mean_from_the_stack_with_no_layer": 0.067}, "r2SCAN": {"vacuum_step_hafnia_less_silica_eV": 0.062, "slab_gap_eV": 3.852, "highest_filled_state_shares": {"Si": 0.0, "O": 0.96, "Hf": 0.04, "Al": 0.0, "Dy": 0.0}, "lowest_empty_state_shares": {"Si": 0.16, "O": 0.63, "Hf": 0.1, "Al": 0.03, "Dy": 0.08}, "threshold_shift_V": -1.846, "largest_force_left_eV_per_angstrom": 0.069, "dopants": {"Al": {"effective_coordination_number": 4.21, "oxygen_bond_angstrom": 1.8, "share_of_its_oxygens_on_Si": 0.38, "share_of_its_oxygens_on_Hf": 0.62}, "Dy": {"effective_coordination_number": 4.44, "oxygen_bond_angstrom": 2.202, "share_of_its_oxygens_on_Si": 0.47, "share_of_its_oxygens_on_Hf": 0.58}}, "Si_O_Si_bridges": 41, "oxygens_on_one_Si": 14, "O_O_bonds": 0}, "structure_from_the_learned_potentials": {"cell_angstrom": [10.5, 10.5, 29.0], "elements": "Si Si Si O O Si O Si O O O O O Si O Si O Si O O O Si O O Si O O O O O Si Si Si O Si Si O Si O O O O Si O Si O O O O O Si Si O O O Si Si O O O Si O O Si O O O O O O O O O O Hf O Hf Hf Hf O O Hf O O O O O O Hf Hf O Hf Hf O O Hf Hf O O Hf Hf Hf O O O Hf O Hf O Hf Hf O O O O O Hf O O Hf O O O O O O O O O O Hf O O O O O Hf O O Hf O O O Hf Al O O Dy O O O Dy O Al Dy Dy O Al O O Al O O O", "tags": "01111111100001010101110111110010001100111110011111000000000100001001011121112222112112211221212212122121211122121112112211112121121122212122222111111111111111111111", "positions_angstrom": [[6.223, 4.49, 6.644], [5.829, 4.193, 9.69], [8.292, 2.56, 10.424], [2.462, 2.22, 11.338], [0.601, 8.743, 17.396], [1.33, 5.78, 10.688], [1.028, 5.003, 9.3], [0.836, 9.1, 15.864], [10.365, 5.947, 11.44], [4.187, 0.811, 5.994], [7.568, 8.087, 6.096], [6.368, 3.982, 8.172], [7.666, 4.291, 5.897], [5.178, 7.366, 13.106], [9.73, 7.758, 7.577], [3.104, 0.697, 11.553], [4.166, 2.169, 8.188], [7.664, 0.563, 12.391], [9.373, 4.705, 7.831], [8.721, 1.822, 11.831], [3.451, 0.462, 13.064], [5.58, 8.826, 15.58], [4.89, 8.663, 6.449], [3.722, 6.833, 13.575], [9.367, 7.304, 11.548], [6.064, 5.731, 9.99], [8.123, 7.27, 10.501], [7.156, 10.476, 10.933], [3.679, 10.112, 8.288], [10.27, 10.38, 7.304], [7.495, 0.152, 9.35], [9.988, 9.17, 8.318], [6.169, 7.696, 6.905], [6.127, 0.39, 8.469], [6.532, 7.244, 10.124], [3.375, 3.607, 11.467], [9.416, 6.224, 5.547], [9.2, 7.764, 6.042], [9.62, 3.507, 10.227], [2.135, 4.72, 11.615], [5.432, 8.79, 13.934], [10.367, 8.547, 11.24], [1.312, 8.732, 10.486], [8.571, 9.499, 8.995], [10.389, 3.931, 8.844], [5.655, 7.674, 11.506], [8.307, 1.562, 9.179], [6.875, 3.301, 10.594], [2.012, 7.243, 10.552], [8.488, 9.993, 13.228], [9.216, 4.729, 6.201], [3.746, 9.859, 6.667], [6.428, 7.874, 8.528], [5.076, 3.48, 6.039], [2.205, 9.547, 6.127], [0.645, 10.102, 5.971], [0.906, 2.618, 6.302], [0.977, 9.071, 8.938], [0.717, 1.18, 5.499], [4.295, 3.886, 10.128], [3.995, 2.358, 6.568], [5.842, 6.102, 6.606], [2.51, 2.918, 6.176], [4.596, 0.791, 8.95], [4.394, 0.771, 10.533], [0.59, 2.769, 7.922], [10.373, 3.712, 5.625], [2.131, 9.968, 11.076], [10.183, 8.895, 5.276], [8.808, 7.22, 13.022], [8.198, 4.3, 13.235], [4.325, 3.657, 12.718], [9.859, 4.743, 21.902], [3.009, 0.899, 18.012], [6.528, 7.336, 19.538], [6.42, 3.84, 16.116], [1.11, 0.608, 22.195], [6.359, 8.516, 23.292], [2.855, 3.27, 23.294], [6.359, 9.99, 21.902], [4.619, 6.499, 20.022], [9.816, 2.242, 19.521], [6.358, 2.018, 21.709], [1.01, 0.234, 15.704], [1.144, 5.94, 19.947], [4.607, 1.973, 23.667], [1.109, 1.978, 23.667], [4.542, 0.831, 20.085], [6.46, 2.255, 19.646], [9.859, 3.272, 23.294], [2.86, 9.993, 21.908], [9.844, 7.223, 19.545], [6.356, 3.269, 23.294], [2.266, 8.585, 15.324], [1.109, 7.226, 23.668], [9.862, 8.521, 23.296], [2.932, 6.574, 15.529], [2.859, 2.02, 21.709], [5.944, 9.114, 18.775], [4.609, 0.606, 22.194], [4.606, 5.855, 22.187], [4.57, 3.31, 16.984], [6.362, 7.267, 21.705], [2.65, 3.514, 17.686], [8.105, 1.974, 23.665], [1.446, 10.02, 18.705], [6.044, 1.189, 17.989], [2.914, 2.288, 19.537], [8.11, 7.223, 23.661], [1.108, 5.86, 22.191], [6.293, 5.838, 16.177], [1.105, 4.42, 23.72], [8.123, 3.269, 19.374], [1.086, 3.37, 19.711], [10.065, 6.185, 17.759], [4.607, 4.414, 23.715], [10.172, 1.754, 16.188], [2.506, 6.338, 17.7], [9.865, 2.022, 21.71], [2.86, 8.519, 23.294], [10.086, 0.728, 18.14], [6.52, 6.109, 18.015], [4.743, 3.283, 19.118], [8.068, 0.805, 20.02], [8.107, 4.416, 23.716], [8.185, 6.182, 20.16], [9.861, 9.993, 21.907], [8.641, 0.53, 15.887], [9.934, 8.445, 15.258], [6.358, 4.74, 21.902], [2.819, 7.25, 19.504], [4.348, 2.206, 15.404], [4.61, 7.221, 23.661], [2.858, 7.27, 21.707], [9.87, 7.272, 21.708], [3.285, 9.054, 18.768], [8.108, 5.855, 22.19], [1.005, 8.498, 19.9], [2.856, 4.742, 21.905], [8.109, 0.605, 22.194], [4.611, 9.663, 23.719], [8.107, 9.665, 23.72], [1.111, 9.668, 23.724], [1.108, 4.745, 18.168], [9.937, 6.607, 16.038], [0.068, 2.661, 14.5], [10.247, 3.27, 17.51], [5.912, 3.126, 13.98], [8.418, 8.417, 18.96], [1.226, 0.902, 20.124], [8.322, 6.098, 15.48], [3.241, 0.401, 15.121], [4.926, 7.428, 16.076], [4.642, 10.339, 18.438], [10.118, 3.605, 12.752], [7.805, 10.228, 18.001], [7.188, 8.863, 15.868], [8.508, 9.559, 14.892], [6.224, 6.232, 13.791], [4.248, 5.044, 15.978], [7.961, 5.929, 13.752], [6.551, 1.288, 13.237], [4.783, 9.984, 16.355], [0.985, 6.008, 15.413]]}, "structure_after_r2SCAN": {"cell_angstrom": [10.5, 10.5, 29.0], "elements": "Si Si Si O O Si O Si O O O O O Si O Si O Si O O O Si O O Si O O O O O Si Si Si O Si Si O Si O O O O Si O Si O O O O O Si Si O O O Si Si O O O Si O O Si O O O O O O O O O O Hf O Hf Hf Hf O O Hf O O O O O O Hf Hf O Hf Hf O O Hf Hf O O Hf Hf Hf O O O Hf O Hf O Hf Hf O O O O O Hf O O Hf O O O O O O O O O O Hf O O O O O Hf O O Hf O O O Hf Al O O Dy O O O Dy O Al Dy Dy O Al O O Al O O O", "tags": "01111111100001010101110111110010001100111110011111000000000100001001011121112222112112211221212212122121211122121112112211112121121122212122222111111111111111111111", "positions_angstrom": [[6.223, 4.49, 6.644], [5.851, 4.224, 9.691], [8.3, 2.585, 10.404], [2.528, 2.261, 11.326], [0.826, 9.072, 17.42], [1.397, 5.807, 10.624], [1.058, 4.993, 9.261], [1.14, 9.347, 15.879], [10.446, 5.982, 11.382], [4.187, 0.811, 5.994], [7.568, 8.087, 6.096], [6.368, 3.982, 8.172], [7.666, 4.291, 5.897], [5.46, 7.546, 13.045], [9.73, 7.758, 7.577], [3.157, 0.733, 11.547], [4.166, 2.169, 8.188], [7.758, 0.662, 12.39], [9.373, 4.705, 7.831], [8.812, 1.894, 11.792], [3.505, 0.477, 13.043], [5.953, 9.108, 15.439], [4.89, 8.663, 6.449], [3.982, 7.1, 13.492], [9.467, 7.345, 11.48], [6.147, 5.743, 10.018], [8.254, 7.241, 10.406], [7.212, 10.57, 10.941], [3.679, 10.112, 8.288], [10.27, 10.38, 7.304], [7.51, 0.184, 9.348], [9.988, 9.17, 8.318], [6.169, 7.696, 6.905], [6.127, 0.39, 8.469], [6.646, 7.254, 10.086], [3.432, 3.655, 11.431], [9.416, 6.224, 5.547], [9.2, 7.764, 6.042], [9.612, 3.551, 10.202], [2.166, 4.743, 11.575], [5.84, 8.973, 13.792], [10.462, 8.588, 11.213], [1.394, 8.758, 10.461], [8.571, 9.499, 8.995], [10.389, 3.931, 8.844], [5.846, 7.796, 11.425], [8.317, 1.597, 9.144], [6.878, 3.31, 10.601], [2.091, 7.26, 10.473], [8.686, 10.132, 13.159], [9.216, 4.729, 6.201], [3.746, 9.859, 6.667], [6.428, 7.874, 8.528], [5.076, 3.48, 6.039], [2.205, 9.547, 6.127], [0.645, 10.102, 5.971], [0.906, 2.618, 6.302], [0.977, 9.071, 8.938], [0.717, 1.18, 5.499], [4.296, 3.948, 10.055], [3.995, 2.358, 6.568], [5.842, 6.102, 6.606], [2.51, 2.918, 6.176], [4.596, 0.791, 8.95], [4.445, 0.798, 10.53], [0.59, 2.769, 7.922], [10.373, 3.712, 5.625], [2.197, 10.014, 11.021], [10.183, 8.895, 5.276], [8.951, 7.35, 12.96], [8.423, 4.4, 13.184], [4.434, 3.774, 12.623], [10.283, 5.34, 21.689], [3.511, 1.484, 17.74], [6.963, 7.864, 19.35], [6.695, 4.093, 15.972], [1.534, 1.205, 21.982], [6.783, 9.114, 23.079], [3.279, 3.867, 23.082], [6.783, 10.587, 21.69], [5.024, 7.079, 19.826], [10.166, 2.798, 19.318], [6.782, 2.615, 21.497], [1.366, 0.497, 15.814], [1.552, 6.541, 19.746], [5.031, 2.57, 23.454], [1.533, 2.575, 23.455], [4.932, 1.367, 19.881], [6.832, 2.827, 19.445], [10.282, 3.869, 23.082], [3.284, 10.59, 21.696], [10.287, 7.831, 19.32], [6.78, 3.866, 23.081], [2.563, 8.847, 15.338], [1.533, 7.823, 23.455], [10.286, 9.118, 23.084], [3.26, 6.846, 15.462], [3.283, 2.618, 21.496], [6.313, 9.652, 18.61], [5.032, 1.204, 21.981], [5.03, 6.452, 21.975], [4.87, 3.509, 16.838], [6.786, 7.864, 21.492], [2.988, 3.991, 17.555], [8.528, 2.571, 23.453], [1.811, 10.551, 18.499], [6.354, 1.756, 17.758], [3.268, 2.852, 19.371], [8.534, 7.821, 23.448], [1.532, 6.457, 21.979], [6.572, 6.098, 16.115], [1.529, 5.018, 23.508], [8.493, 3.833, 19.142], [1.419, 3.944, 19.562], [10.361, 6.589, 17.643], [5.031, 5.012, 23.503], [10.532, 2.092, 16.072], [2.894, 6.81, 17.56], [10.289, 2.62, 21.498], [3.283, 9.116, 23.082], [10.43, 1.19, 18.018], [6.896, 6.551, 17.894], [5.106, 3.822, 18.969], [8.437, 1.384, 19.796], [8.531, 5.013, 23.504], [8.634, 6.766, 19.953], [10.285, 10.59, 21.695], [9.032, 0.82, 15.738], [10.28, 8.689, 15.184], [6.782, 5.337, 21.69], [3.23, 7.812, 19.323], [4.575, 2.54, 15.169], [5.034, 7.819, 23.448], [3.281, 7.867, 21.495], [10.293, 7.869, 21.496], [3.642, 9.594, 18.476], [8.531, 6.452, 21.977], [1.453, 9.128, 19.791], [3.28, 5.34, 21.693], [8.532, 1.202, 21.982], [5.035, 10.26, 23.506], [8.531, 10.262, 23.507], [1.535, 10.266, 23.512], [1.467, 5.257, 17.994], [10.214, 6.839, 15.911], [0.492, 2.8, 14.309], [10.634, 3.682, 17.301], [6.135, 3.393, 13.84], [8.782, 8.968, 18.783], [1.688, 1.462, 19.88], [8.618, 6.276, 15.392], [3.539, 0.693, 15.111], [5.255, 7.739, 15.955], [5.018, 10.866, 18.275], [10.3, 3.646, 12.596], [8.13, 10.746, 17.843], [7.546, 9.116, 15.787], [8.852, 9.797, 14.831], [6.455, 6.348, 13.707], [4.576, 5.336, 15.897], [8.189, 6.028, 13.708], [6.692, 1.44, 13.248], [5.216, 10.345, 16.137], [1.305, 6.225, 15.419]]}, "notes_on_the_results": {"known_limit": "Where our DFT code holds a lanthanide's 4f shell in the core, it uses pslibrary's PAW files with an added f projector. That projector was set by agreement with VASP, so a repeat in VASP isn't wholly independent. "}, "run_times": ["melt and quench of 2 cells with the learned potential PET-MAD, 64 runs (164 atoms): 2,225 to 6,183 s each on 4 vCPUs (AMD EPYC, Intel Xeon).", "r²SCAN relaxation in our DFT code, 128 runs (164 atoms): 113 to 864 s each on 16 vCPUs (AMD EPYC, Intel Xeon).", "HSE06 single point in our DFT code, 4 runs (164 atoms): 510 to 821 s each on 16 vCPUs (AMD EPYC, Intel Xeon)."]}